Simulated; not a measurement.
{"formula": "Li(O2)4", "space_group": "R-3m", "property": "a calculation that gave no result", "of": {"calculation": "a sum over the Fermi surface"}, "method": {"name": "a sum over the Fermi surface, for the crystal as relaxed in r²SCAN+rVV10", "program": "dft"}, "notes": ["The remaining notes are on the crystal's structure and ground state.", "r²SCAN+rVV10 can give a metal moments that are too large, or that the real one lacks, and can choose the wrong order."], "caution": "The crystal's structure or ground state is in some doubt; see the notes after the results.", "structure": {"cell": {"a": 5.662, "c": 11.282}, "sites": [["Li", "3a", 0, 0, 0], ["O", "6c", 0, 0, 0.4467], ["O", "18h", 0.1653, 0.8347, 0.7784]], "relaxed_in": "r²SCAN+rVV10", "starting_structure": "a calculated one from the Alexandria database"}, "ground_state": {"method": "r²SCAN+rVV10", "program": "dft", "energy_above_hull_meV_per_atom": 43, "magnetic_order": "ferrimagnetic"}, "notes_on_the_results": {"notes": ["The sums over the Fermi surface didn't settle. Its pockets are too small for the densest k-meshes that were used.", "The remaining notes are on the crystal's structure and ground state.", "The crystal's relaxation moved far from the starting structure.", "The crystal's relaxation began in space group C2/m with 9 atoms in the primitive cell, and ended within 0.03 Å of the higher symmetry of space group R-3m.", "The crystal's strongest bonds, judged by their lengths, formed chains before its relaxation, and now form a three-dimensional network.", "Learned potentials relaxed some other structures of this formula and put them higher, and DFT didn't calculate them, so one may still be lower.", "The crystal's O₂ or O₃ groups have unpaired electrons, which r²SCAN+rVV10 spreads into a band. The superoxides of K, Rb and Cs are really insulators (Kováčik et al., 2012, arXiv:1206.1423), and this crystal may well be one too."]}, "run_times": {"this_calculation": ["r²SCAN+rVV10 single point with band energies, 13 runs (9 atoms, 384 k-points, spin-polarised): from 17 s (bands at 201 k-points) to 40 s (bands at 1,586 k-points) on 16 vCPUs (AMD EPYC), summing to 6.8 min.", "BoltzTraP2, band interpolation and Boltzmann transport, 3 runs (9 atoms, 3 bands): from 3 s (201 irreducible k-points) to 8 s (1,433 irreducible k-points) on 4 vCPUs (AMD EPYC), summing to 15 s.", "BoltzTraP2, band interpolation and Boltzmann transport, 2 runs (9 atoms, 3 bands): 32 s (4,008 irreducible k-points) and 5.0 min (11,106 irreducible k-points) on 32 vCPUs (AMD EPYC).", "Together these used 4.8 vCPU-hours."]}}